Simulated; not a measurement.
{"formula": "YPtP", "space_group": "P-6m2", "property": "vacancy", "of": {"defect": "Y vacancy", "charge": 0}, "method": {"name": "r²SCAN supercell, relaxed in a fixed cell", "program": "dft", "known_error": "In 25 pure metals the vacancy's energy was 0.3 eV from the measured one on average and up to 1.1 eV off; no alloy or metallic compound was checked, and of magnetic compounds only two oxides, whose O vacancies were 0.3 and 0.9 eV too high."}, "notes": ["It is in a supercell of 48 atoms that repeats every 10.6 Å.", "In the compound the chemical potential of Y is at most its element's, and wherever it is lower, the vacancy costs less by as much.", "The values leave out spin–orbit coupling."], "caution": "Some of these results are doubtful; see the notes after them.", "values": {"formation_energy_with_its_atom_put_in_its_element_eV": 4.68, "the_same_with_no_atom_moved_eV": 4.77, "element_as": "hcp Y (space group P6_3/mmc, ferromagnetic in r²SCAN, unlike the real metal; the moments lower that metal by about 40 meV per Y atom)", "change_of_net_moment_muB": 0.0}, "structure": {"cell": {"a": 4.101, "c": 3.92}, "sites": [["Y", "1a", 0, 0, 0], ["Pt", "1d", "1/3", "2/3", 0.5], ["P", "1f", "2/3", "1/3", 0.5]], "relaxed_in": "r²SCAN", "starting_structure": "a calculated one from the Materials Project"}, "ground_state": {"method": "r²SCAN", "program": "dft", "energy_above_hull_meV_per_atom": 0, "magnetic_order": "none"}, "notes_on_the_results": {"notes": ["The energy with no atom moved is rough, since it adds the gain by relaxing as found on the relaxation's coarser k-points.", "Relaxing moves the nearest atoms: 6 Pt by 0.02 Å inwards; 6 P by 0.04 Å outwards.", "The final run's finer k-points raised the vacancy's energy by 0.14 eV, which is included. A learned potential (PET-OMat) gave DFT its first guess, and found no other low minimum by pushing the atoms around this vacancy."]}, "run_times": {"this_property": ["The learned potential PET-OMat, relaxations of a supercell with a vacancy (47 atoms, 1 defect position): 21 s on 16 vCPUs (Intel Xeon).", "r²SCAN relaxation in a fixed cell, 2 runs (16 k-points, 4 steps): 22 s (47 atoms) and 28 s (48 atoms) on 16 vCPUs (AMD EPYC).", "r²SCAN single point, 3 runs (47 atoms): from 29 s (16 k-points, spin-polarised) to 99 s (192 k-points) on 16 vCPUs (AMD EPYC), summing to 2.7 min.", "r²SCAN single point, 3 runs: from 6 s (3 atoms, 256 k-points) to 38 s (47 atoms, 16 k-points) on 4 vCPUs (AMD EPYC), summing to 59 s.", "Together these used 66 vCPU-minutes.", "Its runs, timed or not, include those on the perfect crystal, but not any shared ones behind its element's energy."]}}